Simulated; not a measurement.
{"formula": "FeAs4", "space_group": "C2/c", "property": "electric field gradients and quadrupole couplings", "method": {"name": "r²SCAN", "program": "dft", "known_error": "In our tests on 74 crystals, 83 quadrupole couplings of various elements lay typically 10% from the measured ones, and within 25% four times in five, though small ones can be far off."}, "notes": ["The gradients are for atoms at rest. Vzz is the tensor's principal value of largest size. A coupling is the size of eQVzz/h, for the isotope's tabulated quadrupole moment Q (Stone, IAEA, INDC(NDS)-0833, 2021). A site's number counts its element's sites in the structure's order.", "The remaining notes are on the crystal's structure and ground state.", "r²SCAN puts the magnetic metals Cr, Fe and Co too low in energy beside many of their compounds, so one that has been made can seem unstable, most of all where that element is among its competing phases."], "caution": "The crystal's structure or ground state is in some doubt; see the notes after the results.", "values": {"sites": {"Fe1": {"Vzz_1e21_V_per_m2": -3.07, "asymmetry": 0.48}, "Fe2": {"Vzz_1e21_V_per_m2": -2.06, "asymmetry": 0.34}, "As1": {"Vzz_1e21_V_per_m2": -23.7, "asymmetry": 0.42, "Vzz_axis": "at 37° to its shortest bond (to Fe)", "isotope": "75As", "quadrupole_coupling_size_MHz": 178, "highest_NQR_line_MHz": 91.6}, "As2": {"Vzz_1e21_V_per_m2": -13.3, "asymmetry": 0.29, "Vzz_axis": "towards a neighbouring Fe", "isotope": "75As", "quadrupole_coupling_size_MHz": 100, "highest_NQR_line_MHz": 50.8}, "As3": {"Vzz_1e21_V_per_m2": -22.6, "asymmetry": 0.42, "Vzz_axis": "at 36° to its shortest bond (to Fe)", "isotope": "75As", "quadrupole_coupling_size_MHz": 170, "highest_NQR_line_MHz": 87.2}, "As4": {"Vzz_1e21_V_per_m2": -12.8, "asymmetry": 0.28, "Vzz_axis": "towards a neighbouring Fe", "isotope": "75As", "quadrupole_coupling_size_MHz": 95.9, "highest_NQR_line_MHz": 48.6}}}, "structure": {"cell": {"a": 5.477, "b": 11.108, "c": 11.899, "beta": 92.05}, "sites": [["Fe", "4c", 0.25, 0.25, 0], ["Fe", "4e", 0, 0.5808, 0.25], ["As", "8f", 0.0348, 0.4027, 0.553], ["As", "8f", 0.0575, 0.107, 0.5224], ["As", "8f", 0.2034, 0.2302, 0.2029], ["As", "8f", 0.2059, 0.0671, 0.7178]], "relaxed_in": "r²SCAN", "starting_structure": "a guess, made by putting other elements into another crystal's structure, and relaxing or resizing it with learned potentials"}, "ground_state": {"method": "r²SCAN", "program": "dft", "energy_above_hull_meV_per_atom": 17, "magnetic_order": "none"}, "notes_on_the_results": {"notes": ["By Löwdin's projections, As1's p orbital along the axis of Vzz holds 1.38 electrons, and the two across it 1.02 each on average; As2's p orbital along the axis of Vzz holds 1.20 electrons, and the two across it 1.05 each on average; As3's p orbital along the axis of Vzz holds 1.36 electrons, and the two across it 1.02 each on average. These counts move charge from anions to cations, so they compare only between sites with like neighbours, and to about 0.03 electron. In our tests such counts followed large changes of a gradient, but not always those of about 10%.", "The remaining notes are on the crystal's structure and ground state.", "In r²SCAN, a gap as narrow as this crystal's is often half the real one, or less."]}, "run_times": {"this_property": ["r²SCAN single point with electric field gradients (20 atoms, 147 k-points): 17 s on 16 vCPUs (AMD EPYC).", "r²SCAN single point (20 atoms, 147 k-points): 46 s on 16 vCPUs (Intel Xeon).", "Together these used 17 vCPU-minutes."]}}